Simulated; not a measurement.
{"formula": "Be2C", "space_group": "Fm-3m", "property": "the elastic constants, and the bulk, shear and Young's moduli, in a hybrid", "method": {"name": "small strains in a hybrid, starting from the crystal as relaxed in HSEsol", "program": "dft", "run_in": "HSEsol", "as_run": ["The DFT code strained the relaxed crystal in HSEsol. Its stresses are corrected for a coarse k-mesh by runs of r²SCAN."], "in_general": "The crystal is strained slightly along each independent direction, in the hybrid that relaxed it and its own magnetic order. Each cell's atoms are relaxed on a coarse k-mesh, and r²SCAN's change of stress on a fine one corrects for that, except in a magnetic or correlated insulator, or where a strain nearly closes r²SCAN's gap. The moduli are Hill's means at 0 K. The DFT code relaxes the crystal and each strained cell's atoms, and gives the stresses. Our own scripts combine them and fit the constants."}, "notes": ["The DFT code strained the relaxed crystal in HSEsol. Its stresses are corrected for a coarse k-mesh by runs of r²SCAN."], "values": {"bulk_modulus_in_GPa": 216, "shear_modulus_in_GPa": 253, "Young's_modulus_in_GPa": 546}, "structure": {"cell": {"a": 4.293}, "sites": [["Be", "8c", 0.25, 0.25, 0.25], ["C", "4a", 0, 0, 0]], "relaxed_in": "HSEsol", "starting_structure": "a measured one from the Crystallography Open Database"}, "notes_on_the_results": {"notes": ["Elastic constants in GPa (atoms relaxed under strains of about 1%): C₁₁ = 619, C₁₂ = 14.2, C₄₄ = 224.", "A polycrystal, by Hill's mean: bulk modulus 216 GPa, shear modulus 253 GPa, Young's modulus 546 GPa, Poisson's ratio 0.08.", "Held at the hybrid's lattice and not its own, and with its atoms relaxed, r²SCAN gives a bulk modulus of 221 GPa and a shear modulus of 254 GPa."]}, "run_times": {"this_calculation": ["r²SCAN relaxation in a fixed cell for the elastic constants, 3 runs (3 atoms, 10×10×10 k-mesh): from 2 s (1 step) to 4 s (3 steps) on 4 vCPUs (Intel Xeon), summing to 10 s.", "HSEsol relaxation in a fixed cell for the elastic constants, 2 runs (3 atoms, 6×6×6 k-mesh, 3 steps): 9 to 17 s each on 16 vCPUs.", "r²SCAN single point for the elastic constants, 4 runs (3 atoms): from 1 s (6×6×6 k-mesh) to 2 s (10×10×10 k-mesh) on 4 vCPUs (Intel Xeon), summing to 6 s.", "Together these used 8.0 vCPU-minutes."]}}